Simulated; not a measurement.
{"material": "amorphous SiO₂/largely crystalline HfO₂ with an oxide layer of 50% Ho and 50% Tl", "family": "dipole layers between amorphous silica and largely crystalline hafnia", "design": {"dopant": "Ho", "codopant": "Tl", "share": 50}, "added_cations_1e14_per_cm2": {"Ho": 3.63, "Tl": 3.63}, "method": "Learned potentials made this structure. NEP89 quenched the two films, and PET-MAD relaxed them, and then, with every mass set to 25 u, melted the middle of the stack at 5000 K, held it at 3200 K for 4.5 ps, cooled it to 1400 K in 9 ps and then to 100 K, and relaxed it. r²SCAN in our DFT code at 500 eV (PAW, Γ point, dipole correction) then relaxed it for up to 12 steps, towards 0.12 eV/Å. Atoms tagged 0 stayed where the potentials put them, and those tagged 2 moved as one body. The undoped stacks' and crystalline oxides' values were calculated beforehand in our DFT code, with the same PAW files. A threshold shift is the vacuum step of a blank, which is the same stack with a layer of HfO₂, less this stack's. The learned potential is poor for open 4f shells, so it melted Y in place of Ho, and only the DFT relaxation tells the two apart. There Ho is trivalent, with its 4f electrons held in the core, so their levels are left out of the gap.", "check_against_measurements": "This method missed its check: for six elements, differences between mean shifts were 0.32 V off, where 0.25 was allowed and predicting no change gives 0.44. That supports a large change's direction, and not its size. The other quantities are unchecked. No measured shift was compared for Ho. No measured shift was compared for Tl.", "limits": "There is no silicon channel, gate metal or fixed charge, and the layer was put at the interface by hand. The potentials have no explicit long-range electrostatics. PET-MAD's energies favour large dipoles more than r²SCAN's do, so it probably exaggerates differences between layers. The slab's free faces can set its gap. The melt's height is fixed by an assumed volume for each oxide, which the added thickness mostly repeats.", "note": "This is one small glass. Its step scatters from glass to glass by 0.6 to 1.2 V, depending on the layer, so only the mean of many is a prediction. A state's shares are as our DFT code divides it among the atoms, and another division would give other shares.", "caution": "Some of these results are doubtful; see the notes after them.", "zero_of_the_shifts": "The blank only adds HfO₂ to HfO₂, which should shift nothing, yet its vacuum step lies 0.26 ± 0.05 V from that of the stack with no layer, for an unknown cause. So the zero of these shifts is unsure by about that much, and those from the blank were mostly more negative than the measured ones.", "threshold_shift_of_all_cells_V": {"mean": -0.807, "standard_error": 0.076, "cells": 126, "mean_from_the_stack_with_no_layer": -0.536}, "r2SCAN": {"vacuum_step_hafnia_less_silica_eV": -1.233, "slab_gap_eV": 4.071, "highest_filled_state_shares": {"O": 0.65, "Si": 0.01, "Hf": 0.02, "Ho": 0.02, "Tl": 0.31}, "lowest_empty_state_shares": {"O": 0.36, "Si": 0.02, "Hf": 0.03, "Ho": 0.01, "Tl": 0.59}, "threshold_shift_V": -0.544, "largest_force_left_eV_per_angstrom": 0.06, "dopants": {"Ho": {"effective_coordination_number": 5.09, "oxygen_bond_angstrom": 2.254, "share_of_its_oxygens_on_Si": 0.52, "share_of_its_oxygens_on_Hf": 0.62}, "Tl": {"effective_coordination_number": 4.65, "oxygen_bond_angstrom": 2.803, "share_of_its_oxygens_on_Si": 0.71, "share_of_its_oxygens_on_Hf": 0.48}}, "Si_O_Si_bridges": 38, "oxygens_on_one_Si": 20, "O_O_bonds": 0}, "structure_from_the_learned_potentials": {"cell_angstrom": [10.5, 10.5, 30.0], "elements": "O O Si O Si Si Si O O O O Si O O O O O O O Si O Si O Si O Si Si O O Si O Si O O O O O Si O O Si O Si Si O O Si O O O O Si Si O O O Si O Si O O O O O O O O Si O Si Si O O O O O Hf O O Hf Hf Hf O O Hf O O O O O Hf O O Hf Hf Hf Hf O O O O O Hf O Hf O O O Hf O O O O O O O Hf Hf Hf Hf Hf O Hf Hf O O O O O O Hf O O Hf O O O Hf O O Hf O O O O Ho O Tl Ho Tl Tl O O Tl O O Ho Ho O O", "tags": "1010111001001001011010101001001001000011101110100000010011100111011000101121211111112112222112121211112112212112222211111121211111112111122111111111111111111111", "positions_angstrom": [[3.672, 1.381, 10.231], [4.858, 1.587, 7.858], [4.86, 6.688, 9.759], [4.294, 5.002, 6.937], [0.212, 3.24, 14.704], [0.654, 5.783, 13.346], [3.824, 8.116, 18.328], [9.667, 4.363, 6.341], [8.791, 8.791, 8.484], [0.914, 6.352, 14.837], [9.619, 6.216, 8.004], [8.195, 3.984, 6.962], [3.908, 5.758, 10.67], [8.882, 0.385, 5.39], [7.023, 5.058, 6.606], [1.497, 2.346, 15.042], [2.601, 3.229, 6.125], [0.286, 4.169, 13.398], [8.857, 2.772, 10.979], [2.325, 1.642, 6.226], [1.355, 5.826, 17.883], [7.65, 1.052, 6.236], [8.447, 6.931, 16.011], [9.894, 7.629, 8.741], [9.486, 2.097, 14.693], [5.708, 5.776, 7.194], [1.197, 8.036, 6.465], [9.532, 0.663, 12.514], [0.794, 8.129, 8.062], [0.125, 5.529, 6.911], [5.557, 7.684, 10.827], [8.999, 10.402, 8.49], [2.305, 1.253, 7.829], [7.204, 4.241, 15.554], [0.942, 1.291, 5.483], [7.701, 0.554, 7.788], [5.988, 5.991, 8.781], [3.509, 1.893, 8.736], [6.994, 0.968, 11.595], [5.893, 8.482, 13.302], [3.354, 5.178, 12.105], [0.524, 9.231, 5.612], [6.534, 7.578, 12.153], [6.764, 2.66, 18.532], [3.146, 7.897, 16.875], [8.339, 3.732, 8.559], [9.486, 0.522, 14.115], [3.242, 3.494, 8.745], [4.696, 9.592, 7.302], [5.389, 7.23, 6.532], [7.774, 2.646, 6.183], [4.857, 0.524, 6.601], [4.173, 8.086, 7.21], [6.458, 3.757, 10.482], [3.883, 7.493, 8.703], [3.593, 0.827, 5.617], [8.006, 3.934, 10.162], [4.176, 9.734, 18.344], [9.111, 6.749, 11.34], [1.544, 5.079, 7.571], [6.196, 0.616, 5.702], [8.622, 5.363, 10.666], [1.871, 5.883, 12.281], [10.175, 7.406, 10.304], [0.556, 6.672, 5.844], [9.171, 0.396, 10.001], [4.158, 5.66, 13.426], [10.387, 0.167, 5.97], [2.803, 8.039, 6.349], [2.924, 4.26, 7.34], [8.53, 1.182, 11.281], [10.269, 0.291, 7.58], [5.049, 2.77, 21.336], [8.522, 1.044, 21.722], [6.061, 4.514, 22.786], [7.464, 9.87, 20.08], [1.786, 6.26, 23.763], [4.995, 6.266, 21.364], [6.793, 6.05, 12.689], [1.707, 6.025, 19.848], [5.944, 4.971, 14.048], [1.88, 2.814, 19.909], [10.137, 9.624, 20.036], [8.398, 8.11, 21.836], [9.471, 1.012, 23.541], [7.695, 2.847, 19.919], [3.186, 1.242, 19.913], [6.06, 1.014, 22.794], [8.257, 2.762, 23.888], [3.116, 8.012, 23.725], [6.949, 6.266, 22.168], [4.742, 1.63, 16.162], [3.086, 4.501, 19.968], [1.786, 9.758, 23.767], [4.003, 8.038, 21.893], [6.95, 2.763, 22.169], [3.738, 1.186, 17.84], [8.255, 6.256, 23.884], [5.074, 9.71, 21.17], [10.253, 6.635, 19.9], [7.779, 2.169, 17.382], [3.031, 7.665, 19.658], [9.473, 4.512, 23.528], [3.054, 9.01, 14.433], [10.308, 6.065, 16.596], [3.112, 1.01, 23.714], [0.035, 2.754, 22.825], [7.95, 8.292, 18.164], [6.95, 9.764, 22.172], [8.434, 4.43, 21.814], [2.487, 6.333, 21.855], [8.255, 9.758, 23.894], [0.034, 6.259, 22.828], [0.034, 9.758, 22.836], [6.059, 8.014, 22.795], [0.746, 4.507, 24.601], [4.089, 4.504, 21.881], [4.008, 0.938, 21.819], [8.692, 9.052, 16.39], [9.073, 4.802, 19.893], [7.043, 5.567, 16.974], [6.516, 9.569, 16.506], [9.472, 8.012, 23.537], [8.925, 8.072, 19.892], [3.114, 4.514, 23.713], [5.386, 7.638, 18.347], [7.674, 6.276, 20.238], [2.691, 9.732, 21.958], [5.857, 3.017, 13.628], [8.871, 5.174, 17.929], [6.239, 9.531, 18.471], [2.32, 2.649, 17.897], [0.746, 1.012, 24.61], [9.138, 0.708, 19.677], [0.08, 8.148, 16.768], [9.877, 6.535, 12.74], [0.493, 4.327, 20.309], [1.785, 2.759, 23.761], [0.745, 8.006, 24.608], [0.116, 1.95, 19.223], [1.688, 9.035, 15.845], [6.137, 4.12, 18.155], [9.313, 0.078, 17.607], [2.542, 2.743, 21.892], [5.742, 1.341, 18.701], [5.019, 8.34, 15.233], [0.124, 10.136, 14.88], [1.265, 2.788, 10.817], [0.408, 1.632, 17.017], [3.094, 8.996, 11.855], [3.136, 4.672, 16.454], [2.104, 0.15, 16.907], [10.426, 4.043, 16.069], [3.407, 1.407, 14.019], [5.638, 6.296, 15.676], [8.126, 10.465, 14.795], [5.293, 2.349, 11.495], [6.83, 1.92, 15.419], [8.014, 7.923, 11.572], [3.362, 3.585, 12.018]]}, "structure_after_r2SCAN": {"cell_angstrom": [10.5, 10.5, 30.0], "elements": "O O Si O Si Si Si O O O O Si O O O O O O O Si O Si O Si O Si Si O O Si O Si O O O O O Si O O Si O Si Si O O Si O O O O Si Si O O O Si O Si O O O O O O O O Si O Si Si O O O O O Hf O O Hf Hf Hf O O Hf O O O O O Hf O O Hf Hf Hf Hf O O O O O Hf O Hf O O O Hf O O O O O O O Hf Hf Hf Hf Hf O Hf Hf O O O O O O Hf O O Hf O O O Hf O O Hf O O O O Ho O Tl Ho Tl Tl O O Tl O O Ho Ho O O", "tags": "1010111001001001011010101001001001000011101110100000010011100111011000101121211111112112222112121211112112212112222211111121211111112111122111111111111111111111", "positions_angstrom": [[3.671, 1.361, 10.224], [4.858, 1.587, 7.858], [4.843, 6.671, 9.748], [4.294, 5.002, 6.937], [0.082, 3.226, 14.646], [0.573, 5.746, 13.293], [3.681, 8.127, 18.25], [9.667, 4.363, 6.341], [8.791, 8.791, 8.484], [0.847, 6.294, 14.79], [9.619, 6.216, 8.004], [8.195, 3.984, 6.962], [3.86, 5.753, 10.633], [8.882, 0.385, 5.39], [7.023, 5.058, 6.606], [1.356, 2.306, 14.946], [2.601, 3.229, 6.125], [0.147, 4.151, 13.338], [8.816, 2.798, 10.974], [2.325, 1.642, 6.226], [1.216, 5.837, 17.804], [7.65, 1.052, 6.236], [8.311, 6.914, 15.924], [9.894, 7.629, 8.741], [9.34, 2.103, 14.66], [5.708, 5.776, 7.194], [1.197, 8.036, 6.465], [9.466, 0.683, 12.484], [0.794, 8.129, 8.062], [0.125, 5.529, 6.911], [5.522, 7.675, 10.816], [8.999, 10.402, 8.49], [2.305, 1.253, 7.829], [7.056, 4.234, 15.539], [0.942, 1.291, 5.483], [7.701, 0.554, 7.788], [5.988, 5.991, 8.781], [3.509, 1.893, 8.736], [6.947, 0.977, 11.526], [5.795, 8.481, 13.278], [3.277, 5.163, 12.047], [0.524, 9.231, 5.612], [6.48, 7.58, 12.15], [6.589, 2.662, 18.474], [2.996, 7.894, 16.804], [8.339, 3.732, 8.559], [9.352, 0.536, 14.076], [3.242, 3.494, 8.745], [4.696, 9.592, 7.302], [5.389, 7.23, 6.532], [7.774, 2.646, 6.183], [4.857, 0.524, 6.601], [4.173, 8.086, 7.21], [6.418, 3.768, 10.465], [3.883, 7.493, 8.703], [3.593, 0.827, 5.617], [7.968, 3.954, 10.147], [4.031, 9.74, 18.257], [9.054, 6.772, 11.324], [1.544, 5.079, 7.571], [6.196, 0.616, 5.702], [8.556, 5.395, 10.642], [1.779, 5.827, 12.218], [10.143, 7.42, 10.309], [0.556, 6.672, 5.844], [9.174, 0.42, 9.99], [4.068, 5.662, 13.368], [10.387, 0.167, 5.97], [2.803, 8.039, 6.349], [2.924, 4.26, 7.34], [8.487, 1.204, 11.242], [10.269, 0.291, 7.58], [4.886, 2.796, 21.234], [8.356, 1.056, 21.619], [5.893, 4.538, 22.684], [7.3, 9.873, 19.977], [1.618, 6.284, 23.66], [4.835, 6.29, 21.262], [6.73, 6.052, 12.679], [1.549, 6.047, 19.769], [5.84, 4.976, 14.013], [1.715, 2.837, 19.81], [9.966, 9.666, 19.947], [8.23, 8.131, 21.74], [9.304, 1.035, 23.438], [7.518, 2.858, 19.856], [3.027, 1.265, 19.817], [5.892, 1.037, 22.691], [8.09, 2.785, 23.785], [2.948, 8.036, 23.622], [6.781, 6.29, 22.065], [4.624, 1.62, 16.097], [2.921, 4.518, 19.867], [1.619, 9.781, 23.664], [3.839, 8.061, 21.801], [6.782, 2.786, 22.066], [3.576, 1.193, 17.763], [8.088, 6.28, 23.781], [4.906, 9.733, 21.079], [10.1, 6.667, 19.812], [7.617, 2.149, 17.344], [2.883, 7.686, 19.578], [9.305, 4.536, 23.425], [2.937, 9.041, 14.384], [10.17, 6.052, 16.519], [2.944, 1.034, 23.611], [-0.133, 2.778, 22.722], [7.804, 8.302, 18.057], [6.782, 9.788, 22.069], [8.266, 4.46, 21.717], [2.33, 6.351, 21.762], [8.087, 9.782, 23.791], [-0.134, 6.283, 22.725], [-0.134, 9.781, 22.734], [5.891, 8.037, 22.692], [0.579, 4.531, 24.498], [3.922, 4.53, 21.781], [3.844, 0.962, 21.725], [8.562, 9.043, 16.289], [8.926, 4.834, 19.814], [6.89, 5.591, 16.938], [6.358, 9.565, 16.391], [9.304, 8.036, 23.434], [8.773, 8.107, 19.799], [2.946, 4.537, 23.61], [5.242, 7.645, 18.257], [7.515, 6.304, 20.134], [2.519, 9.755, 21.86], [5.763, 3.015, 13.579], [8.729, 5.174, 17.849], [6.091, 9.55, 18.355], [2.152, 2.65, 17.799], [0.578, 1.036, 24.507], [8.962, 0.74, 19.553], [-0.061, 8.134, 16.667], [9.808, 6.546, 12.727], [0.339, 4.356, 20.234], [1.618, 2.783, 23.658], [0.577, 8.03, 24.506], [-0.056, 1.978, 19.126], [1.56, 9.036, 15.778], [5.979, 4.126, 18.096], [9.176, 0.078, 17.503], [2.377, 2.761, 21.793], [5.573, 1.344, 18.643], [4.874, 8.339, 15.176], [-0.024, 10.145, 14.85], [1.25, 2.631, 10.854], [0.284, 1.62, 16.929], [3.121, 9.007, 11.756], [2.982, 4.692, 16.371], [1.955, 0.152, 16.843], [10.311, 4.02, 16.017], [3.305, 1.409, 13.963], [5.508, 6.31, 15.612], [7.979, 10.483, 14.72], [5.27, 2.354, 11.468], [6.701, 1.936, 15.372], [7.961, 7.945, 11.586], [3.313, 3.57, 11.961]]}, "notes_on_the_results": {"known_limit": "Where our DFT code holds a lanthanide's 4f shell in the core, it uses pslibrary's PAW files with an added f projector. That projector was set by agreement with VASP, so a repeat in VASP isn't wholly independent. "}, "run_times": ["melt and quench of 2 cells with the learned potential PET-MAD, 64 runs (160 atoms): 2,707 to 10,926 s each on 4 vCPUs (AMD EPYC, Intel Xeon).", "r²SCAN relaxation in our DFT code, 126 runs (160 atoms): 123 to 1,698 s each on 16 vCPUs (AMD EPYC, Intel Xeon).", "HSE06 single point in our DFT code, 4 runs (160 atoms): 469 to 783 s each on 16 vCPUs (AMD EPYC, Intel Xeon)."]}